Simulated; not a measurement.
{"formula": "Sr2ZnScO5", "space_group": "Cmc2_1", "property": "plasma frequency and Fermi velocity", "method": {"name": "r²SCAN", "program": "The DFT code and BoltzTraP2 26.3.1", "known_error": "In our tests on 28 metals, its plasma frequencies missed the measured ones by 13% in the median and were mostly too high, most of all in the magnets Fe and FeSn, at 1.7 and 2.6 times the measured."}, "notes": ["BoltzTraP2 interpolated the bands from 2772 irreducible k-points. The sums over the Fermi surface are at 300 K, without spin–orbit coupling. The plasma frequency is Drude's, unscreened. All electrons are taken to have one mean free path λ, which isn't calculated. Correlations that make electrons heavier are left out.", "These are the figures of the magnetic order that is given, and can change much with that order.", "The remaining notes are on the crystal's structure and ground state.", "r²SCAN can give a metal moments that are too large, or that the real one lacks, and can choose the wrong order."], "caution": "The crystal's structure or ground state is in some doubt; see the notes after the results.", "values": {"plasma_frequency_eV": 1.16, "rms_fermi_velocity_1e5_m_per_s": 1.13, "resistivity_times_mean_free_path_1e-16_ohm_m2": 46.3, "lowest_plasma_frequency_eV": 0.88, "highest_plasma_frequency_eV": 1.45, "resistivity_times_mean_free_path_along_best_axis_1e-16_ohm_m2": 29.7, "resistivity_times_mean_free_path_along_worst_axis_1e-16_ohm_m2": 80.3, "spin_polarisation_of_current_percent": -100}, "structure": {"cell": {"a": 3.301, "b": 14.037, "c": 10.337}, "sites": [["Sr", "4a", 0, 0.1166, 0], ["Sr", "4a", 0, 0.1318, 0.4081], ["Zn", "4a", 0, 0.4907, 0.2264], ["Sc", "4a", 0, 0.2141, 0.6979], ["O", "4a", 0, 0.0592, 0.6609], ["O", "4a", 0, 0.2882, 0.0627], ["O", "4a", 0, 0.2999, 0.328], ["O", "4a", 0, 0.3635, 0.6963], ["O", "4a", 0, 0.4995, 0.9119]], "relaxed_in": "r²SCAN", "starting_structure": "a calculated one from the Alexandria database"}, "ground_state": {"method": "r²SCAN", "program": "dft", "energy_above_hull_meV_per_atom": 114, "magnetic_order": "ferromagnetic"}, "notes_on_the_results": {"notes": ["The plasma frequency is 1.45 eV along a, 1.08 along c and 0.88 along b, with a root mean square of 1.16.", "The resistivity times λ is 29.7 × 10⁻¹⁶ Ω m² along a, 53.6 along c and 80.3 along b, with a harmonic mean of 46.3.", "The mean plasma frequency is 0.02 eV for the majority spin and 1.16 eV for the minority spin, which add in squares. In these sums the two spins have 0.00 and 0.53 states per eV and atom. With one relaxation time, the current's spin polarisation is 100%, in favour of the minority spin.", "The remaining notes are on the crystal's structure and ground state.", "The crystal's carriers and moments are those of holes in its anions' p bands. A functional without exact exchange spreads such holes too far, and so can a hybrid on the same symmetric structure. A real crystal would probably trap them, on single anions or in bonds between two, and not be a magnetic metal."]}, "run_times": {"this_property": ["r²SCAN single point with band energies, 15 runs (18 atoms, 432 k-points, spin-polarised): from 61 s (bands at 88 k-points) to 2.3 min (bands at 320 k-points) on 16 vCPUs (AMD EPYC), summing to 24 min.", "BoltzTraP2, band interpolation and Boltzmann transport, 5 runs (18 atoms, 18 bands): from 3 s (88 irreducible k-points) to 46 s (2,772 irreducible k-points) on 4 vCPUs (AMD EPYC), summing to 66 s.", "Together these used 6.5 vCPU-hours."]}}